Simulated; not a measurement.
{"formula": "Y2Ti2O5S2", "space_group": "I4/mmm", "property": "band gap", "method": {"name": "HSE06, without phonons or spin–orbit coupling, but for the values that name the coupling", "program": "dft", "known_error": "In our tests on 150 semiconductors to which it gave 1 to 4 eV, HSE06 missed the measured gap by 0.3 eV on average, and was up to about 1 eV too narrow in ionic ones."}, "values": {"band_gap_eV": 1.96, "gap_type": "direct", "valence_top_at": "Γ", "conduction_bottom_at": "Γ", "least_direct_gap_eV": 1.96, "band_gap_with_spin_orbit_eV": 1.92}, "measured": ["Measured: band gap 1.9 eV.", "Measured: band gap 1.9 eV (Ruddlesden-Popper type layered perovskite, tetragonal, powder, UV-vis diffuse reflectance spectroscopy)."], "structure": {"cell": {"a": 3.77, "c": 22.965}, "sites": [["Y", "4e", 0, 0, 0.3339], ["Ti", "4e", 0, 0, 0.0783], ["O", "2a", 0, 0, 0], ["O", "8g", 0, 0.5, 0.0991], ["S", "4e", 0, 0, 0.2047]], "relaxed_in": "r²SCAN", "starting_structure": "a calculated one from the Materials Project"}, "ground_state": {"method": "r²SCAN", "program": "dft", "energy_above_hull_meV_per_atom": 0, "band_gap_eV": 1.14, "magnetic_order": "none"}, "notes_on_the_results": {"notes": ["The gap with spin–orbit coupling is HSE06's, less the 0.04 eV that the coupling takes from the gap in r²SCAN on this structure."]}, "run_times": {"this_property": ["HSE06 single point with band energies (11 atoms, 147 k-points, bands at 1 k-point): 23 s on 16 vCPUs (AMD EPYC).", "r²SCAN+SOC single point with band energies (11 atoms, 72 k-points, with a search for the band edges over many further k-points): 8 s on 16 vCPUs (AMD EPYC).", "Together these used 8.3 vCPU-minutes.", "Of these, the runs added for a study of the band edges with spin–orbit coupling (methods run: r²SCAN+SOC) used 2.1 vCPU-minutes.", "A calculation may also rest on runs that weren't added for it."]}}